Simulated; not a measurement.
{"material": "amorphous Ta₀.₈B₀.₂O₂.₃ on GaN", "family": "amorphous insulators on GaN and silicon carbide", "design": {"channel": "GaN", "host": "Ta", "guest": "B", "share": 0.2, "nitrogen": 0}, "what": "one periodic stack of amorphous Ta₀.₈B₀.₂O₂.₃ and GaN(0001), with two interfaces", "formula": "Ga120Ta24B6H18N120O78", "method": "Quenched from the melt with the learned potential PET-MAD, and partly relaxed in r²SCAN with the channel's inner planes held. The barriers use this stack's line-up, HSE06 edges for the channel, and dielectric-dependent PBE0 edges for the vibrating glass. The channel is two mirrored halves, whose backs are capped with hydrogen and face each other across a gap.", "check_against_measurements": {"summary": "Barriers for holes were compared with 18 photoemission values from three groups, mostly of simple oxides on GaN. A change of insulator within one group's values was 0.63 eV off, against 1.03 eV for predicting no change, but among the metal oxides alone it was hardly better than predicting no change. Barriers for electrons failed the same check (1.6 eV off, no better than no change), and oxynitrides, the interface's own dipole and the other properties are unchecked.", "properties": {"barrier for holes": {"bar": "missed, with an error in a change of 0.63 eV, where 0.5 was allowed and predicting no change gives 1.03", "least_change_taken_as_resolved": "0.65 eV"}}, "failed": {"barrier for electrons": "an error in a change of 1.63 eV, against a bar of 0.50 and 1.60 for predicting no change"}}, "known_limit": "Against 12 measured cases on GaN and SiC, ten of this method's conduction edges were within about 0.8 eV, as often high as low. MgO's was about 3 eV too low, and that of an oxide of Al and Ti 1.5 eV too high. So a change in the barrier for electrons between insulators was no better than predicting none.", "caveats": ["By our own rule, a cell is partly crystallised if its cations' strongest Bragg peak is over half a perfect crystal's. Glassy ones have 0.15 to 0.4 of it, and some lie between.", "The hybrid's gaps of these glasses can miss those of real films by about 2 eV either way. Silica's is 9.9 eV against a measured 8.9 (Afanas'ev and Stesmans, 2000), and MgO's barriers on GaN are 2.3 eV for holes and 0.1 for electrons, against a measured 1.2 and 2.8 (Supardan and colleagues, 2019)."], "against_photoemission": "This very pair wasn't compared. In the check's Ta₂O₅ on GaN, the insulator's conduction edge over the channel's valence edge is 0.78 eV above one group's measured value, and the barrier for holes is 0.44 eV above one group's measured value. This design may miss by another amount.", "quench_ps": 13.8, "partly_crystallised": false, "strongest_bragg_peak_of_the_cations": 0.271, "barriers_ev": {"electrons": 1.433, "holes": 1.264}, "r2scan_gap_at_one_k_point_ev": 2.039, "largest_force_left_ev_angstrom": 0.073, "structure_from_learned_potential": {"lattice_angstrom": [[9.567, 5.524, 0.0], [-9.567, 5.524, 0.0], [0.0, 0.0, 45.327]], "sites_fractional": [["Ga", 0.995, 0.4979, 0.6185], ["Ga", 0.1614, 0.8306, 0.6184], ["Ga", 0.9988, 0.0026, 0.6183], ["Ga", 0.1649, 0.3332, 0.6221], ["Ga", 0.3311, 0.6702, 0.6207], ["Ga", 0.3311, 0.1661, 0.6185], ["Ga", 0.4969, 0.4983, 0.6172], ["Ga", 0.6604, 0.8262, 0.6196], ["Ga", 0.497, 0.9987, 0.6188], ["Ga", 0.663, 0.3324, 0.6185], ["Ga", 0.8279, 0.6665, 0.6188], ["Ga", 0.8282, 0.1667, 0.6191], ["N", 0.1614, 0.6646, 0.6049], ["N", 0.3298, 0.998, 0.605], ["N", 0.1674, 0.1716, 0.6046], ["N", 0.3297, 0.5016, 0.6066], ["N", 0.4972, 0.8327, 0.6052], ["N", 0.496, 0.3312, 0.6044], ["N", 0.6623, 0.6635, 0.6026], ["N", 0.8277, 0.9978, 0.6062], ["N", 0.6624, 0.1663, 0.6039], ["N", 0.8294, 0.4995, 0.605], ["N", 0.995, 0.8325, 0.6047], ["N", 0.9992, 0.3322, 0.6059], ["Ga", 0.1662, 0.6665, 0.5619], ["Ga", 0.3332, 0.9999, 0.5619], ["Ga", 0.1672, 0.1682, 0.5619], ["Ga", 0.3324, 0.5002, 0.5626], ["Ga", 0.4997, 0.833, 0.5622], ["Ga", 0.4996, 0.333, 0.5615], ["Ga", 0.6665, 0.6665, 0.5609], ["Ga", 0.8321, 0.9993, 0.5624], ["Ga", 0.6661, 0.1666, 0.5616], ["Ga", 0.8327, 0.5002, 0.5619], ["Ga", 0.999, 0.833, 0.5618], ["Ga", 0.0005, 0.333, 0.5624], ["N", 0.0, 0.5, 0.5476], ["N", 0.1667, 0.8333, 0.5476], ["N", 0.0, 0.0, 0.5476], ["N", 0.1667, 0.3333, 0.5476], ["N", 0.3333, 0.6667, 0.5476], ["N", 0.3333, 0.1667, 0.5476], ["N", 0.5, 0.5, 0.5476], ["N", 0.6667, 0.8333, 0.5476], ["N", 0.5, 0.0, 0.5476], ["N", 0.6667, 0.3333, 0.5476], ["N", 0.8333, 0.6667, 0.5476], ["N", 0.8333, 0.1667, 0.5476], ["Ga", 0.0, 0.5, 0.5044], ["Ga", 0.1667, 0.8333, 0.5044], ["Ga", 0.0, 0.0, 0.5044], ["Ga", 0.1667, 0.3333, 0.5044], ["Ga", 0.3333, 0.6667, 0.5044], ["Ga", 0.3333, 0.1667, 0.5044], ["Ga", 0.5, 0.5, 0.5044], ["Ga", 0.6667, 0.8333, 0.5044], ["Ga", 0.5, 0.0, 0.5044], ["Ga", 0.6667, 0.3333, 0.5044], ["Ga", 0.8333, 0.6667, 0.5044], ["Ga", 0.8333, 0.1667, 0.5044], ["N", 0.1667, 0.6667, 0.4903], ["N", 0.3333, 1.0, 0.4903], ["N", 0.1667, 0.1667, 0.4903], ["N", 0.3333, 0.5, 0.4903], ["N", 0.5, 0.8333, 0.4903], ["N", 0.5, 0.3333, 0.4903], ["N", 0.6667, 0.6667, 0.4903], ["N", 0.8333, 1.0, 0.4903], ["N", 0.6667, 0.1667, 0.4903], ["N", 0.8333, 0.5, 0.4903], ["N", 0.0, 0.8333, 0.4903], ["N", 1.0, 0.3333, 0.4903], ["Ga", 0.1667, 0.6667, 0.4471], ["Ga", 0.3333, 1.0, 0.4471], ["Ga", 0.1667, 0.1667, 0.4471], ["Ga", 0.3333, 0.5, 0.4471], ["Ga", 0.5, 0.8333, 0.4471], ["Ga", 0.5, 0.3333, 0.4471], ["Ga", 0.6667, 0.6667, 0.4471], ["Ga", 0.8333, 1.0, 0.4471], ["Ga", 0.6667, 0.1667, 0.4471], ["Ga", 0.8333, 0.5, 0.4471], ["Ga", 0.0, 0.8333, 0.4471], ["Ga", 1.0, 0.3333, 0.4471], ["N", 0.0, 0.5, 0.433], ["N", 0.1667, 0.8333, 0.433], ["N", 0.0, 0.0, 0.433], ["N", 0.1667, 0.3333, 0.433], ["N", 0.3333, 0.6667, 0.433], ["N", 0.3333, 0.1667, 0.433], ["N", 0.5, 0.5, 0.433], ["N", 0.6667, 0.8333, 0.433], ["N", 0.5, 0.0, 0.433], ["N", 0.6667, 0.3333, 0.433], ["N", 0.8333, 0.6667, 0.433], ["N", 0.8333, 0.1667, 0.433], ["Ga", 0.0, 0.5, 0.3898], ["Ga", 0.1667, 0.8333, 0.3898], ["Ga", 0.0, 0.0, 0.3898], ["Ga", 0.1667, 0.3333, 0.3898], ["Ga", 0.3333, 0.6667, 0.3898], ["Ga", 0.3333, 0.1667, 0.3898], ["Ga", 0.5, 0.5, 0.3898], ["Ga", 0.6667, 0.8333, 0.3898], ["Ga", 0.5, 0.0, 0.3898], ["Ga", 0.6667, 0.3333, 0.3898], ["Ga", 0.8333, 0.6667, 0.3898], ["Ga", 0.8333, 0.1667, 0.3898], ["N", 0.1667, 0.6667, 0.3757], ["N", 0.3333, 1.0, 0.3757], ["N", 0.1667, 0.1667, 0.3757], ["N", 0.3333, 0.5, 0.3757], ["N", 0.5, 0.8333, 0.3757], ["N", 0.5, 0.3333, 0.3757], ["N", 0.6667, 0.6667, 0.3757], ["N", 0.8333, 1.0, 0.3757], ["N", 0.6667, 0.1667, 0.3757], ["N", 0.8333, 0.5, 0.3757], ["N", 0.0, 0.8333, 0.3757], ["N", 1.0, 0.3333, 0.3757], ["H", 0.3333, 1.0, 0.3532], ["H", 0.1667, 0.1667, 0.3532], ["H", 0.3333, 0.5, 0.3532], ["H", 0.5, 0.8333, 0.3532], ["H", 0.6667, 0.6667, 0.3532], ["H", 0.6667, 0.1667, 0.3532], ["H", 0.8333, 0.5, 0.3532], ["H", 0.0, 0.8333, 0.3532], ["H", 1.0, 0.3333, 0.3532], ["Ga", 0.0068, 0.5065, 0.9983], ["Ga", 0.1709, 0.8377, 0.9998], ["Ga", 0.9962, 0.9995, 0.0008], ["Ga", 0.1674, 0.3371, 0.0002], ["Ga", 0.3338, 0.6666, 0.0031], ["Ga", 0.3368, 0.1728, 0.9996], ["Ga", 0.5028, 0.5019, 0.0014], ["Ga", 0.665, 0.8328, 0.0012], ["Ga", 0.501, 0.0039, 0.0004], ["Ga", 0.6696, 0.3372, 0.0017], ["Ga", 0.8399, 0.6689, 0.9986], ["Ga", 0.8321, 0.1699, 0.0019], ["N", 0.1681, 0.6707, 0.0148], ["N", 0.334, 0.0052, 0.0137], ["N", 0.1655, 0.1676, 0.0127], ["N", 0.3351, 0.4982, 0.0153], ["N", 0.4999, 0.8361, 0.0145], ["N", 0.5019, 0.3359, 0.0153], ["N", 0.6732, 0.6684, 0.0139], ["N", 0.8307, 0.001, 0.0146], ["N", 0.667, 0.1699, 0.015], ["N", 0.8398, 0.5037, 0.0134], ["N", 0.0024, 0.8365, 0.0137], ["N", 0.0015, 0.3386, 0.0141], ["Ga", 0.166, 0.6669, 0.0575], ["Ga", 0.3332, 0.0006, 0.057], ["Ga", 0.1669, 0.1669, 0.0568], ["Ga", 0.3335, 0.4991, 0.0579], ["Ga", 0.5001, 0.8341, 0.0576], ["Ga", 0.5001, 0.3334, 0.0577], ["Ga", 0.6682, 0.6667, 0.0571], ["Ga", 0.8329, 1.0, 0.0576], ["Ga", 0.6665, 0.1671, 0.0577], ["Ga", 0.835, 0.501, 0.0568], ["Ga", 0.0002, 0.8333, 0.057], ["Ga", 0.0006, 0.335, 0.0572], ["N", 0.0, 0.5, 0.0714], ["N", 0.1667, 0.8333, 0.0714], ["N", 0.0, 0.0, 0.0714], ["N", 0.1667, 0.3333, 0.0714], ["N", 0.3333, 0.6667, 0.0714], ["N", 0.3333, 0.1667, 0.0714], ["N", 0.5, 0.5, 0.0714], ["N", 0.6667, 0.8333, 0.0714], ["N", 0.5, 0.0, 0.0714], ["N", 0.6667, 0.3333, 0.0714], ["N", 0.8333, 0.6667, 0.0714], ["N", 0.8333, 0.1667, 0.0714], ["Ga", 0.0, 0.5, 0.1146], ["Ga", 0.1667, 0.8333, 0.1146], ["Ga", 0.0, 0.0, 0.1146], ["Ga", 0.1667, 0.3333, 0.1146], ["Ga", 0.3333, 0.6667, 0.1146], ["Ga", 0.3333, 0.1667, 0.1146], ["Ga", 0.5, 0.5, 0.1146], ["Ga", 0.6667, 0.8333, 0.1146], ["Ga", 0.5, 0.0, 0.1146], ["Ga", 0.6667, 0.3333, 0.1146], ["Ga", 0.8333, 0.6667, 0.1146], ["Ga", 0.8333, 0.1667, 0.1146], ["N", 0.1667, 0.6667, 0.1287], ["N", 0.3333, 1.0, 0.1287], ["N", 0.1667, 0.1667, 0.1287], ["N", 0.3333, 0.5, 0.1287], ["N", 0.5, 0.8333, 0.1287], ["N", 0.5, 0.3333, 0.1287], ["N", 0.6667, 0.6667, 0.1287], ["N", 0.8333, 1.0, 0.1287], ["N", 0.6667, 0.1667, 0.1287], ["N", 0.8333, 0.5, 0.1287], ["N", 0.0, 0.8333, 0.1287], ["N", 1.0, 0.3333, 0.1287], ["Ga", 0.1667, 0.6667, 0.1719], ["Ga", 0.3333, 1.0, 0.1719], ["Ga", 0.1667, 0.1667, 0.1719], ["Ga", 0.3333, 0.5, 0.1719], ["Ga", 0.5, 0.8333, 0.1719], ["Ga", 0.5, 0.3333, 0.1719], ["Ga", 0.6667, 0.6667, 0.1719], ["Ga", 0.8333, 1.0, 0.1719], ["Ga", 0.6667, 0.1667, 0.1719], ["Ga", 0.8333, 0.5, 0.1719], ["Ga", 0.0, 0.8333, 0.1719], ["Ga", 1.0, 0.3333, 0.1719], ["N", 0.0, 0.5, 0.186], ["N", 0.1667, 0.8333, 0.186], ["N", 0.0, 0.0, 0.186], ["N", 0.1667, 0.3333, 0.186], ["N", 0.3333, 0.6667, 0.186], ["N", 0.3333, 0.1667, 0.186], ["N", 0.5, 0.5, 0.186], ["N", 0.6667, 0.8333, 0.186], ["N", 0.5, 0.0, 0.186], ["N", 0.6667, 0.3333, 0.186], ["N", 0.8333, 0.6667, 0.186], ["N", 0.8333, 0.1667, 0.186], ["Ga", 0.0, 0.5, 0.2292], ["Ga", 0.1667, 0.8333, 0.2292], ["Ga", 0.0, 0.0, 0.2292], ["Ga", 0.1667, 0.3333, 0.2292], ["Ga", 0.3333, 0.6667, 0.2292], ["Ga", 0.3333, 0.1667, 0.2292], ["Ga", 0.5, 0.5, 0.2292], ["Ga", 0.6667, 0.8333, 0.2292], ["Ga", 0.5, 0.0, 0.2292], ["Ga", 0.6667, 0.3333, 0.2292], ["Ga", 0.8333, 0.6667, 0.2292], ["Ga", 0.8333, 0.1667, 0.2292], ["N", 0.1667, 0.6667, 0.2433], ["N", 0.3333, 1.0, 0.2433], ["N", 0.1667, 0.1667, 0.2433], ["N", 0.3333, 0.5, 0.2433], ["N", 0.5, 0.8333, 0.2433], ["N", 0.5, 0.3333, 0.2433], ["N", 0.6667, 0.6667, 0.2433], ["N", 0.8333, 1.0, 0.2433], ["N", 0.6667, 0.1667, 0.2433], ["N", 0.8333, 0.5, 0.2433], ["N", 0.0, 0.8333, 0.2433], ["N", 1.0, 0.3333, 0.2433], ["H", 0.3333, 1.0, 0.2658], ["H", 0.1667, 0.1667, 0.2658], ["H", 0.3333, 0.5, 0.2658], ["H", 0.5, 0.8333, 0.2658], ["H", 0.6667, 0.6667, 0.2658], ["H", 0.6667, 0.1667, 0.2658], ["H", 0.8333, 0.5, 0.2658], ["H", 0.0, 0.8333, 0.2658], ["H", 1.0, 0.3333, 0.2658], ["O", 0.4241, 0.2995, 0.8883], ["O", 0.335, 0.1674, 0.6605], ["O", 0.63, 0.7924, 0.9616], ["O", 0.8536, 0.8177, 0.786], ["O", 0.4157, 0.8978, 0.7512], ["O", 0.0762, 0.6799, 0.8322], ["O", 0.3074, 0.6178, 0.9644], ["Ta", 0.8344, 0.1936, 0.739], ["B", 0.7554, 0.8549, 0.7993], ["O", 0.2489, 0.4264, 0.7481], ["Ta", 0.2898, 0.7778, 0.8225], ["O", 0.257, 0.9888, 0.7138], ["Ta", 0.507, 0.3328, 0.6879], ["O", 0.8373, 0.1792, 0.9613], ["O", 0.8917, 0.5945, 0.7131], ["O", 0.0451, 0.8587, 0.9104], ["O", 0.0692, 0.8994, 0.7613], ["O", 0.778, 0.7196, 0.7279], ["O", 0.7832, 0.6641, 0.6583], ["O", 0.0159, 0.9551, 0.709], ["O", 0.5239, 0.1956, 0.7066], ["Ta", 0.6488, 0.1461, 0.6821], ["O", 0.1237, 0.1396, 0.9171], ["Ta", 0.1976, 0.5267, 0.9325], ["O", 0.1976, 0.6756, 0.911], ["O", 0.8455, 0.9982, 0.8136], ["O", 0.7976, 0.3156, 0.7113], ["O", 0.8711, 0.7077, 0.8383], ["Ta", 0.9682, 0.4856, 0.6986], ["O", 0.8017, 0.182, 0.6584], ["Ta", 0.2799, 0.9653, 0.7541], ["O", 0.9304, 0.6064, 0.7837], ["O", 0.0403, 0.0397, 0.6572], ["O", 0.6655, 0.366, 0.9616], ["O", 0.4214, 0.6574, 0.915], ["O", 0.3469, 0.5855, 0.6971], ["O", 0.1369, 0.3378, 0.9591], ["Ta", 0.5216, 0.32, 0.936], ["O", 0.6212, 0.7509, 0.6572], ["Ta", 0.166, 0.0054, 0.6787], ["Ta", 0.0348, 0.1261, 0.8181], ["O", 0.3367, 0.3099, 0.7061], ["O", 0.1794, 0.354, 0.6629], ["O", 0.0762, 0.9748, 0.8218], ["O", 0.3784, 0.4863, 0.8113], ["O", 0.8756, 0.0555, 0.9072], ["O", 0.2508, 0.4188, 0.9045], ["O", 0.2028, 0.8379, 0.7921], ["O", 0.5039, 0.5312, 0.865], ["O", 0.3046, 0.6411, 0.8516], ["O", 0.6347, 0.3093, 0.6592], ["Ta", 0.4924, 0.6553, 0.837], ["O", 0.5116, 0.5066, 0.9603], ["O", 0.5356, 0.5036, 0.6588], ["O", 0.8701, 0.4189, 0.834], ["Ta", 0.9731, 0.2121, 0.9343], ["O", 0.5908, 0.4975, 0.9115], ["B", 0.7707, 0.6007, 0.7164], ["Ta", 0.0086, 0.7931, 0.8047], ["O", 0.4566, 0.97, 0.8114], ["O", 0.0405, 0.3119, 0.8113], ["O", 0.6675, 0.7512, 0.8207], ["O", 0.3653, 0.2221, 0.9596], ["O", 0.643, 0.4863, 0.7102], ["O", 0.9546, 0.9865, 0.9602], ["O", 0.5102, 0.0081, 0.6594], ["Ta", 0.2207, 0.4067, 0.788], ["O", 0.8812, 0.6776, 0.9576], ["O", 0.1612, 0.6272, 0.7029], ["O", 0.9217, 0.363, 0.7653], ["O", 0.2989, 0.7031, 0.6586], ["O", 0.9126, 0.0747, 0.7469], ["Ta", 0.9265, 0.9247, 0.9214], ["O", 0.1717, 0.21, 0.7886], ["O", 0.0295, 0.3407, 0.7129], ["O", 0.1476, 0.8556, 0.6584], ["B", 0.5562, 0.4562, 0.88], ["O", 0.3717, 0.1312, 0.7685], ["Ta", 0.2256, 0.3952, 0.7031], ["O", 0.6945, 0.0574, 0.7133], ["Ta", 0.3888, 0.7893, 0.8859], ["O", 0.3199, 0.8739, 0.8596], ["O", 0.6745, 0.8674, 0.7758], ["B", 0.652, 0.6468, 0.6599], ["O", 0.6977, 0.1228, 0.7697], ["Ta", 0.8609, 0.5561, 0.858], ["Ta", 0.2376, 0.2629, 0.8887], ["O", 0.1675, 0.8284, 0.9594], ["O", 0.7522, 0.7695, 0.913], ["Ta", 0.0303, 0.6979, 0.9337], ["O", 0.4379, 0.7493, 0.8046], ["O", 0.5287, 0.1675, 0.9197], ["O", 0.9639, 0.4877, 0.6591], ["O", 0.1227, 0.2013, 0.8558], ["B", 0.5037, 0.043, 0.9324], ["Ta", 0.9118, 0.8991, 0.7425], ["Ta", 0.5753, 0.6591, 0.9325], ["O", 0.0052, 0.3669, 0.9143], ["B", 0.2743, 0.6478, 0.6852], ["O", 0.9305, 0.5915, 0.8965], ["Ta", 0.9787, 0.4789, 0.7982], ["Ta", 0.5498, 0.9406, 0.7801], ["O", 0.4709, 0.9345, 0.9134], ["O", 0.1774, 0.5664, 0.7948], ["O", 0.6688, 0.4511, 0.8662], ["O", 0.509, 0.0293, 0.9614], ["O", 0.5483, 0.8094, 0.867], ["O", 0.0396, 0.5401, 0.9565]]}, "structure_after_r2scan": {"lattice_angstrom": [[9.567, 5.524, 0.0], [-9.567, 5.524, 0.0], [0.0, 0.0, 45.327]], "sites_fractional": [["Ga", 0.9963, 0.4973, 0.6185], ["Ga", 0.163, 0.8308, 0.6181], ["Ga", 0.0002, 0.0015, 0.6185], ["Ga", 0.1663, 0.3333, 0.6218], ["Ga", 0.3327, 0.6696, 0.6202], ["Ga", 0.3321, 0.1656, 0.6183], ["Ga", 0.4984, 0.4978, 0.6172], ["Ga", 0.6614, 0.8251, 0.6195], ["Ga", 0.4983, 0.9983, 0.6185], ["Ga", 0.6639, 0.3313, 0.6185], ["Ga", 0.8297, 0.6662, 0.6187], ["Ga", 0.8294, 0.1662, 0.6189], ["N", 0.1627, 0.6643, 0.605], ["N", 0.3312, 0.9981, 0.6048], ["N", 0.1683, 0.1712, 0.6047], ["N", 0.3315, 0.5012, 0.6063], ["N", 0.499, 0.8325, 0.6051], ["N", 0.4973, 0.3308, 0.6043], ["N", 0.6638, 0.6628, 0.6025], ["N", 0.8293, 0.9972, 0.6063], ["N", 0.6636, 0.1661, 0.6038], ["N", 0.8306, 0.4988, 0.6052], ["N", 0.9964, 0.8319, 0.6046], ["N", 0.0002, 0.3318, 0.6058], ["Ga", 0.1662, 0.6664, 0.5619], ["Ga", 0.3334, 1.0, 0.5618], ["Ga", 0.1673, 0.1682, 0.562], ["Ga", 0.3326, 0.5002, 0.5625], ["Ga", 0.5001, 0.8331, 0.5621], ["Ga", 0.4998, 0.333, 0.5615], ["Ga", 0.6667, 0.6665, 0.5609], ["Ga", 0.8323, 0.9992, 0.5625], ["Ga", 0.6662, 0.1666, 0.5615], ["Ga", 0.8328, 0.5001, 0.562], ["Ga", 0.9992, 0.833, 0.5618], ["Ga", 0.0006, 0.333, 0.5624], ["N", 0.0, 0.5, 0.5476], ["N", 0.1667, 0.8333, 0.5476], ["N", 0.0, 0.0, 0.5476], ["N", 0.1667, 0.3333, 0.5476], ["N", 0.3333, 0.6667, 0.5476], ["N", 0.3333, 0.1667, 0.5476], ["N", 0.5, 0.5, 0.5476], ["N", 0.6667, 0.8333, 0.5476], ["N", 0.5, 0.0, 0.5476], ["N", 0.6667, 0.3333, 0.5476], ["N", 0.8333, 0.6667, 0.5476], ["N", 0.8333, 0.1667, 0.5476], ["Ga", 0.0, 0.5, 0.5044], ["Ga", 0.1667, 0.8333, 0.5044], ["Ga", 0.0, 0.0, 0.5044], ["Ga", 0.1667, 0.3333, 0.5044], ["Ga", 0.3333, 0.6667, 0.5044], ["Ga", 0.3333, 0.1667, 0.5044], ["Ga", 0.5, 0.5, 0.5044], ["Ga", 0.6667, 0.8333, 0.5044], ["Ga", 0.5, 0.0, 0.5044], ["Ga", 0.6667, 0.3333, 0.5044], ["Ga", 0.8333, 0.6667, 0.5044], ["Ga", 0.8333, 0.1667, 0.5044], ["N", 0.1667, 0.6667, 0.4903], ["N", 0.3333, 1.0, 0.4903], ["N", 0.1667, 0.1667, 0.4903], ["N", 0.3333, 0.5, 0.4903], ["N", 0.5, 0.8333, 0.4903], ["N", 0.5, 0.3333, 0.4903], ["N", 0.6667, 0.6667, 0.4903], ["N", 0.8333, 1.0, 0.4903], ["N", 0.6667, 0.1667, 0.4903], ["N", 0.8333, 0.5, 0.4903], ["N", 0.0, 0.8333, 0.4903], ["N", 1.0, 0.3333, 0.4903], ["Ga", 0.1667, 0.6667, 0.4471], ["Ga", 0.3333, 1.0, 0.4471], ["Ga", 0.1667, 0.1667, 0.4471], ["Ga", 0.3333, 0.5, 0.4471], ["Ga", 0.5, 0.8333, 0.4471], ["Ga", 0.5, 0.3333, 0.4471], ["Ga", 0.6667, 0.6667, 0.4471], ["Ga", 0.8333, 1.0, 0.4471], ["Ga", 0.6667, 0.1667, 0.4471], ["Ga", 0.8333, 0.5, 0.4471], ["Ga", 0.0, 0.8333, 0.4471], ["Ga", 1.0, 0.3333, 0.4471], ["N", 0.0, 0.5, 0.433], ["N", 0.1667, 0.8333, 0.433], ["N", 0.0, 0.0, 0.433], ["N", 0.1667, 0.3333, 0.433], ["N", 0.3333, 0.6667, 0.433], ["N", 0.3333, 0.1667, 0.433], ["N", 0.5, 0.5, 0.433], ["N", 0.6667, 0.8333, 0.433], ["N", 0.5, 0.0, 0.433], ["N", 0.6667, 0.3333, 0.433], ["N", 0.8333, 0.6667, 0.433], ["N", 0.8333, 0.1667, 0.433], ["Ga", 0.0, 0.5, 0.3898], ["Ga", 0.1667, 0.8333, 0.3898], ["Ga", 0.0, 0.0, 0.3898], ["Ga", 0.1667, 0.3333, 0.3898], ["Ga", 0.3333, 0.6667, 0.3898], ["Ga", 0.3333, 0.1667, 0.3898], ["Ga", 0.5, 0.5, 0.3898], ["Ga", 0.6667, 0.8333, 0.3898], ["Ga", 0.5, 0.0, 0.3898], ["Ga", 0.6667, 0.3333, 0.3898], ["Ga", 0.8333, 0.6667, 0.3898], ["Ga", 0.8333, 0.1667, 0.3898], ["N", 0.1667, 0.6667, 0.3757], ["N", 0.3333, 1.0, 0.3757], ["N", 0.1667, 0.1667, 0.3757], ["N", 0.3333, 0.5, 0.3757], ["N", 0.5, 0.8333, 0.3757], ["N", 0.5, 0.3333, 0.3757], ["N", 0.6667, 0.6667, 0.3757], ["N", 0.8333, 1.0, 0.3757], ["N", 0.6667, 0.1667, 0.3757], ["N", 0.8333, 0.5, 0.3757], ["N", 0.0, 0.8333, 0.3757], ["N", 1.0, 0.3333, 0.3757], ["H", 0.3333, 1.0, 0.3532], ["H", 0.1667, 0.1667, 0.3532], ["H", 0.3333, 0.5, 0.3532], ["H", 0.5, 0.8333, 0.3532], ["H", 0.6667, 0.6667, 0.3532], ["H", 0.6667, 0.1667, 0.3532], ["H", 0.8333, 0.5, 0.3532], ["H", 0.0, 0.8333, 0.3532], ["H", 1.0, 0.3333, 0.3532], ["Ga", 0.0083, 0.5051, 0.9986], ["Ga", 0.1717, 0.8356, 0.9992], ["Ga", 0.9985, 0.9994, 0.0002], ["Ga", 0.1675, 0.3343, 0.0006], ["Ga", 0.3346, 0.6646, 0.0024], ["Ga", 0.3391, 0.1727, 0.9993], ["Ga", 0.5046, 0.5013, 0.0007], ["Ga", 0.6651, 0.8309, 0.0007], ["Ga", 0.5011, 0.0021, 0.0004], ["Ga", 0.6717, 0.3372, 0.0017], ["Ga", 0.8403, 0.6671, 0.9985], ["Ga", 0.8311, 0.1682, 0.0016], ["N", 0.17, 0.6696, 0.0148], ["N", 0.3344, 0.0041, 0.0135], ["N", 0.1675, 0.1663, 0.0129], ["N", 0.3361, 0.496, 0.0152], ["N", 0.5004, 0.8341, 0.0145], ["N", 0.5039, 0.3357, 0.0152], ["N", 0.674, 0.6673, 0.014], ["N", 0.8321, 0.0001, 0.0139], ["N", 0.6668, 0.1685, 0.0149], ["N", 0.8417, 0.5033, 0.0138], ["N", 0.0032, 0.8359, 0.0133], ["N", 0.0012, 0.336, 0.014], ["Ga", 0.1665, 0.667, 0.0574], ["Ga", 0.3331, 0.0005, 0.0568], ["Ga", 0.1672, 0.1666, 0.0568], ["Ga", 0.3338, 0.499, 0.0578], ["Ga", 0.5, 0.8337, 0.0575], ["Ga", 0.5002, 0.3336, 0.0576], ["Ga", 0.6682, 0.6665, 0.0571], ["Ga", 0.8331, 0.9998, 0.0573], ["Ga", 0.6663, 0.1669, 0.0577], ["Ga", 0.8351, 0.5011, 0.057], ["Ga", 0.0003, 0.8333, 0.0567], ["Ga", 0.0003, 0.3346, 0.0572], ["N", 0.0, 0.5, 0.0714], ["N", 0.1667, 0.8333, 0.0714], ["N", 0.0, 0.0, 0.0714], ["N", 0.1667, 0.3333, 0.0714], ["N", 0.3333, 0.6667, 0.0714], ["N", 0.3333, 0.1667, 0.0714], ["N", 0.5, 0.5, 0.0714], ["N", 0.6667, 0.8333, 0.0714], ["N", 0.5, 0.0, 0.0714], ["N", 0.6667, 0.3333, 0.0714], ["N", 0.8333, 0.6667, 0.0714], ["N", 0.8333, 0.1667, 0.0714], ["Ga", 0.0, 0.5, 0.1146], ["Ga", 0.1667, 0.8333, 0.1146], ["Ga", 0.0, 0.0, 0.1146], ["Ga", 0.1667, 0.3333, 0.1146], ["Ga", 0.3333, 0.6667, 0.1146], ["Ga", 0.3333, 0.1667, 0.1146], ["Ga", 0.5, 0.5, 0.1146], ["Ga", 0.6667, 0.8333, 0.1146], ["Ga", 0.5, 0.0, 0.1146], ["Ga", 0.6667, 0.3333, 0.1146], ["Ga", 0.8333, 0.6667, 0.1146], ["Ga", 0.8333, 0.1667, 0.1146], ["N", 0.1667, 0.6667, 0.1287], ["N", 0.3333, 1.0, 0.1287], ["N", 0.1667, 0.1667, 0.1287], ["N", 0.3333, 0.5, 0.1287], ["N", 0.5, 0.8333, 0.1287], ["N", 0.5, 0.3333, 0.1287], ["N", 0.6667, 0.6667, 0.1287], ["N", 0.8333, 1.0, 0.1287], ["N", 0.6667, 0.1667, 0.1287], ["N", 0.8333, 0.5, 0.1287], ["N", 0.0, 0.8333, 0.1287], ["N", 1.0, 0.3333, 0.1287], ["Ga", 0.1667, 0.6667, 0.1719], ["Ga", 0.3333, 1.0, 0.1719], ["Ga", 0.1667, 0.1667, 0.1719], ["Ga", 0.3333, 0.5, 0.1719], ["Ga", 0.5, 0.8333, 0.1719], ["Ga", 0.5, 0.3333, 0.1719], ["Ga", 0.6667, 0.6667, 0.1719], ["Ga", 0.8333, 1.0, 0.1719], ["Ga", 0.6667, 0.1667, 0.1719], ["Ga", 0.8333, 0.5, 0.1719], ["Ga", 0.0, 0.8333, 0.1719], ["Ga", 1.0, 0.3333, 0.1719], ["N", 0.0, 0.5, 0.186], ["N", 0.1667, 0.8333, 0.186], ["N", 0.0, 0.0, 0.186], ["N", 0.1667, 0.3333, 0.186], ["N", 0.3333, 0.6667, 0.186], ["N", 0.3333, 0.1667, 0.186], ["N", 0.5, 0.5, 0.186], ["N", 0.6667, 0.8333, 0.186], ["N", 0.5, 0.0, 0.186], ["N", 0.6667, 0.3333, 0.186], ["N", 0.8333, 0.6667, 0.186], ["N", 0.8333, 0.1667, 0.186], ["Ga", 0.0, 0.5, 0.2292], ["Ga", 0.1667, 0.8333, 0.2292], ["Ga", 0.0, 0.0, 0.2292], ["Ga", 0.1667, 0.3333, 0.2292], ["Ga", 0.3333, 0.6667, 0.2292], ["Ga", 0.3333, 0.1667, 0.2292], ["Ga", 0.5, 0.5, 0.2292], ["Ga", 0.6667, 0.8333, 0.2292], ["Ga", 0.5, 0.0, 0.2292], ["Ga", 0.6667, 0.3333, 0.2292], ["Ga", 0.8333, 0.6667, 0.2292], ["Ga", 0.8333, 0.1667, 0.2292], ["N", 0.1667, 0.6667, 0.2433], ["N", 0.3333, 1.0, 0.2433], ["N", 0.1667, 0.1667, 0.2433], ["N", 0.3333, 0.5, 0.2433], ["N", 0.5, 0.8333, 0.2433], ["N", 0.5, 0.3333, 0.2433], ["N", 0.6667, 0.6667, 0.2433], ["N", 0.8333, 1.0, 0.2433], ["N", 0.6667, 0.1667, 0.2433], ["N", 0.8333, 0.5, 0.2433], ["N", 0.0, 0.8333, 0.2433], ["N", 1.0, 0.3333, 0.2433], ["H", 0.3333, 1.0, 0.2658], ["H", 0.1667, 0.1667, 0.2658], ["H", 0.3333, 0.5, 0.2658], ["H", 0.5, 0.8333, 0.2658], ["H", 0.6667, 0.6667, 0.2658], ["H", 0.6667, 0.1667, 0.2658], ["H", 0.8333, 0.5, 0.2658], ["H", 0.0, 0.8333, 0.2658], ["H", 1.0, 0.3333, 0.2658], ["O", 0.444, 0.2988, 0.8891], ["O", 0.3398, 0.1662, 0.6602], ["O", 0.6323, 0.788, 0.9615], ["O", 0.8588, 0.8108, 0.7862], ["O", 0.4211, 0.888, 0.7516], ["O", 0.0806, 0.667, 0.8318], ["O", 0.3093, 0.606, 0.9643], ["Ta", 0.8361, 0.1872, 0.7391], ["B", 0.7626, 0.8503, 0.7998], ["O", 0.2537, 0.4266, 0.7477], ["Ta", 0.2946, 0.7694, 0.8228], ["O", 0.2611, 0.975, 0.7136], ["Ta", 0.5105, 0.331, 0.6879], ["O", 0.8222, 0.171, 0.9607], ["O", 0.8981, 0.5895, 0.7127], ["O", 0.0422, 0.8363, 0.9096], ["O", 0.0736, 0.8899, 0.7612], ["O", 0.7865, 0.7176, 0.7271], ["O", 0.7863, 0.6626, 0.6583], ["O", 0.0249, 0.9582, 0.7097], ["O", 0.5258, 0.193, 0.7066], ["Ta", 0.6509, 0.1424, 0.6822], ["O", 0.1534, 0.1021, 0.911], ["Ta", 0.2025, 0.517, 0.9319], ["O", 0.2043, 0.666, 0.911], ["O", 0.8531, 0.9922, 0.8141], ["O", 0.7999, 0.3102, 0.7113], ["O", 0.8822, 0.7042, 0.8391], ["Ta", 0.9727, 0.4781, 0.6988], ["O", 0.8028, 0.1787, 0.6582], ["Ta", 0.2834, 0.9549, 0.754], ["O", 0.9363, 0.6004, 0.7834], ["O", 0.0449, 0.0328, 0.6572], ["O", 0.6752, 0.3633, 0.9616], ["O", 0.4256, 0.6445, 0.9144], ["O", 0.3619, 0.5815, 0.6959], ["O", 0.1303, 0.3199, 0.9596], ["Ta", 0.5311, 0.3197, 0.9362], ["O", 0.6248, 0.7495, 0.657], ["Ta", 0.173, 0.0038, 0.679], ["Ta", 0.0432, 0.1222, 0.8176], ["O", 0.3349, 0.3036, 0.7055], ["O", 0.1817, 0.3544, 0.6626], ["O", 0.0837, 0.9695, 0.8211], ["O", 0.3864, 0.4807, 0.8102], ["O", 0.9106, 0.0722, 0.9055], ["O", 0.2468, 0.3927, 0.9077], ["O", 0.207, 0.829, 0.7923], ["O", 0.5049, 0.5195, 0.865], ["O", 0.3107, 0.6316, 0.8519], ["O", 0.6368, 0.3071, 0.6592], ["Ta", 0.4972, 0.6462, 0.837], ["O", 0.523, 0.5056, 0.9598], ["O", 0.539, 0.5013, 0.6585], ["O", 0.8728, 0.4097, 0.8338], ["Ta", 0.9663, 0.2119, 0.9355], ["O", 0.6068, 0.5005, 0.9114], ["B", 0.778, 0.5973, 0.7161], ["Ta", 0.0129, 0.7861, 0.8048], ["O", 0.4585, 0.9612, 0.8118], ["O", 0.047, 0.3067, 0.8114], ["O", 0.6722, 0.7442, 0.8208], ["O", 0.3734, 0.2221, 0.9594], ["O", 0.6491, 0.4847, 0.7098], ["O", 0.9714, 0.0002, 0.9588], ["O", 0.5125, 0.0075, 0.659], ["Ta", 0.2268, 0.4022, 0.7875], ["O", 0.8784, 0.6693, 0.9577], ["O", 0.1693, 0.6093, 0.7026], ["O", 0.9291, 0.3583, 0.7652], ["O", 0.3066, 0.7003, 0.6585], ["O", 0.9137, 0.0684, 0.747], ["Ta", 0.9503, 0.9318, 0.9203], ["O", 0.1725, 0.2032, 0.7867], ["O", 0.0286, 0.3288, 0.7125], ["O", 0.1544, 0.855, 0.6583], ["B", 0.5651, 0.4508, 0.8802], ["O", 0.3762, 0.1224, 0.7672], ["Ta", 0.2286, 0.3936, 0.7029], ["O", 0.6965, 0.0521, 0.713], ["Ta", 0.3946, 0.7813, 0.8862], ["O", 0.32, 0.8615, 0.8602], ["O", 0.6821, 0.8645, 0.7764], ["B", 0.6551, 0.6453, 0.66], ["O", 0.6991, 0.1173, 0.7698], ["Ta", 0.8697, 0.549, 0.8582], ["Ta", 0.253, 0.2516, 0.8876], ["O", 0.1659, 0.8193, 0.959], ["O", 0.7652, 0.7847, 0.9133], ["Ta", 0.0261, 0.683, 0.9344], ["O", 0.4427, 0.7418, 0.8047], ["O", 0.5377, 0.1632, 0.9215], ["O", 0.967, 0.4823, 0.6593], ["O", 0.1466, 0.2047, 0.8537], ["B", 0.5078, 0.0348, 0.9326], ["Ta", 0.9181, 0.8949, 0.7427], ["Ta", 0.588, 0.6593, 0.9316], ["O", 0.0064, 0.3678, 0.9149], ["B", 0.286, 0.6412, 0.6847], ["O", 0.9347, 0.5751, 0.8971], ["Ta", 0.9842, 0.473, 0.7985], ["Ta", 0.5543, 0.9336, 0.7808], ["O", 0.4812, 0.932, 0.9122], ["O", 0.1838, 0.5607, 0.7947], ["O", 0.6779, 0.4496, 0.8656], ["O", 0.5012, 0.0057, 0.9612], ["O", 0.5532, 0.8008, 0.867], ["O", 0.0413, 0.5313, 0.9572]]}, "definitions": "The barrier for holes is the channel's valence edge less the insulator's, and that for electrons is the insulator's conduction edge less the channel's. By our own rule, the glass's valence edge passes over one filled level for every 20 anions, which in oxides usually puts it 0.2 to 0.7 eV under the highest, and with nitrogen can put it further. Its conduction edge passes over up to as many empty levels that are spread over fewer than ten atoms.", "run_times": ["r²SCAN and HSE06 on the channel's crystal (4 atoms): 11 s on 16 vCPUs (Intel Xeon).", "melt, quench and vibrations of the glass with PET-MAD, 6 runs (99 atoms): 1,955 to 2,280 s each on 4 vCPUs (AMD EPYC).", "r²SCAN relaxation of the glass in the DFT code, 6 runs (99 atoms): 195 to 463 s each on 16 vCPUs (AMD EPYC).", "levels of the glass in the DFT code, once with HSE06 and twice with dielectric-dependent PBE0, 6 runs (99 atoms): 195 to 840 s each on 16 vCPUs (AMD EPYC, Intel Xeon).", "melt and quench of the insulator on the channel with PET-MAD, 10 runs (276 atoms): 813 to 1,658 s each on 16 vCPUs (AMD EPYC, Intel Xeon).", "r²SCAN relaxation of the stack in the DFT code, 10 runs (366 atoms): 414 to 846 s each on 16 vCPUs (Intel Xeon)."]}